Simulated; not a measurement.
{"formula": "CuSbS2", "space_group": "Pnma", "property": "an insulator's quasiparticle gap, with spin–orbit coupling", "method": {"name": "G₀W₀ with spin–orbit coupling, starting from the crystal as relaxed in r²SCAN+rVV10", "program": "dft", "run_in": "G₀W₀ with spin–orbit coupling", "as_run": ["G₀W₀ from r²SCAN, by the DFT code, on the structure that r²SCAN+rVV10 relaxed in the DFT code, with the screening's full dependence on frequency and without phonons. Each band edge is then moved as spin–orbit coupling moves it in r²SCAN."], "by_quantity": ["band gap, least direct gap: G₀W₀ from r²SCAN, plus r²SCAN's shift by spin–orbit coupling"], "in_general": "One step of many-body perturbation theory corrects the band edges, usually r²SCAN's. With elements beyond Ni, each then moves as spin–orbit coupling moves it in r²SCAN. Excitons and phonons are left out. On 23 heavy-atom crystals it missed measured gaps by 0.2 eV on average and 0.9 at worst, mostly too wide. Beyond those, CsF's was 0.8 too narrow. Those tests extrapolated the basis, where this calculation takes the DFT code's correction for it, and their errors needn't hold where compact d or f levels form a band edge. The DFT code calculates the quasiparticle levels, and r²SCAN's with and without the coupling. Our own scripts extrapolate the first in k-points, apply the DFT code's correction for the incomplete basis, interpolate them onto the crystal's denser bands, and add the coupling's effect.", "caveats": ["No parameter was fitted to measurement, but r²SCAN is G₀W₀'s usual start here because it came nearest to measured gaps in tests, which may have included this crystal."]}, "notes": ["G₀W₀ from r²SCAN, by the DFT code, on the structure that r²SCAN+rVV10 relaxed in the DFT code, with the screening's full dependence on frequency and without phonons. Each band edge is then moved as spin–orbit coupling moves it in r²SCAN."], "caution": "Some of these results are doubtful; see the notes after them.", "structure": {"cell": {"a": 6.045, "b": 3.772, "c": 14.409}, "sites": [["Cu", "4c", 0.2458, 0.25, 0.1736], ["Sb", "4c", 0.2738, 0.25, 0.9364], ["S", "4c", 0.1216, 0.25, 0.3224], ["S", "4c", 0.378, 0.25, 0.5986]], "relaxed_in": "r²SCAN+rVV10", "starting_structure": "a measured one from the Crystallography Open Database"}, "values": {"band_gap_by_G₀W₀_plus_r²SCAN's_shift_by_spin–orbit_coupling_in_eV": 1.58, "least_direct_gap_by_G₀W₀_plus_r²SCAN's_shift_by_spin–orbit_coupling_in_eV": 1.59, "excess_of_the_least_direct_gap_over_the_band_gap_by_G₀W₀_plus_r²SCAN's_shift_by_spin–orbit_coupling_in_eV": 0.01}, "notes_on_the_results": {"notes": ["Band gap in G₀W₀, with spin–orbit coupling: 1.58 eV, indirect, from Γ to a point near k = (0.13, 0, 0). At their nearest, the two edges' k-points lie 0.14 Å⁻¹ apart. The least direct gap is 1.59 eV, at a point near k = (0.13, 0, 0). Other k-points, in another valley or along a flat band, lie so near an edge in energy that whether the gap is direct is too close to tell. Taken at face value, the conduction band is 0.03 eV higher at the zone-boundary point k = (0.5, 0.5, 0.5) than at a point near k = (0.13, 0, 0). Here k is in the reciprocal axes of the conventional cell. Without the coupling the band gap is 1.60 eV. The steps and the error that follow are of that gap.", "In r²SCAN without rVV10, G₀W₀'s two edge states lie 1.03 eV apart. With bare exact exchange in place of r²SCAN's exchange and correlation they would lie 9.3 eV apart, so screening takes back 7.8 eV. The quasiparticles' weights Z are 0.70 at the top and 0.78 at the bottom.", "Convergence: 18 k-points, with the screening and the empty bands cut off at 100 eV, give an unconverged 1.12 eV between the final edge states. Extrapolating the mesh, from 8 and 18 points, changes that by +0.04 eV. The DFT code's own correction for the incomplete basis, taken from two further runs on that finer mesh, one without it and one with it and with the program's own choice of bands and screening cutoff, changes those states' separation by +0.44 eV. An edge lies between the mesh's points, where the correction is interpolated. The numerical error is about ±0.25 eV, mostly from the basis. That error's share from the basis isn't measured for this crystal, but is taken as 40% of the correction, and at least 0.25 eV.", "The compact d levels of Cu converge very slowly with the basis in GW, so where they form a band edge, the gap rests on the DFT code's correction for that basis, and may be off by a few tenths of an eV."], "on_the_method": {"caveats": ["The compact d levels of Cu converge very slowly with the basis in GW, so where they form a band edge, the gap rests on the DFT code's correction for that basis, and may be off by a few tenths of an eV.", "An edge lies between the mesh's points, where the correction is interpolated. The numerical error is about ±0.25 eV, mostly from the basis. That error's share from the basis isn't measured for this crystal, but is taken as 40% of the correction, and at least 0.25 eV."], "uncertainty_of_the_calculation": {"band gap": "0.25 eV"}}}, "run_times": {"this_calculation": ["G₀W₀@r²SCAN quasiparticle energies with their ground state (16 atoms, 8 k-points, 838 bands, 100 eV screening cutoff): 3.9 min on 4 vCPUs (AMD EPYC).", "G₀W₀@r²SCAN quasiparticle energies with their ground state (16 atoms, 18 k-points, 838 bands, 100 eV screening cutoff): 4.2 min on 16 vCPUs (AMD EPYC).", "G₀W₀@r²SCAN quasiparticle energies without the basis correction, with their ground state (16 atoms, 18 k-points, 838 bands, 100 eV screening cutoff): 2.2 min on 4 vCPUs (Intel Xeon).", "G₀W₀@r²SCAN quasiparticle energies with the basis correction, with their ground state (16 atoms, 18 k-points, 524 bands, 100 eV screening cutoff): 97 s on 4 vCPUs (Intel Xeon).", "r²SCAN+rVV10 single point with band energies, 2 runs (16 atoms, 30 k-points): 11 s (bands at 3 k-points) and 12 s (bands at 7 k-points) on 4 vCPUs (AMD EPYC).", "r²SCAN single point, 2 runs (16 atoms): 7 s (30 k-points) and 17 s (120 k-points) on 4 vCPUs (AMD EPYC).", "r²SCAN single point with band energies (16 atoms, 30 k-points, bands at 56 k-points): 15 s on 16 vCPUs (Intel Xeon).", "r²SCAN single point with band energies, 5 runs (16 atoms, 30 k-points): from 9 s (bands at 3 k-points) to 15 s (bands at 29 k-points) on 4 vCPUs (AMD EPYC), summing to 63 s.", "r²SCAN+SOC single point with band energies (16 atoms, 30 k-points, with a search for the band edges over many further k-points): 7.5 min on 16 vCPUs (AMD EPYC).", "Together these used 3.8 vCPU-hours."]}}